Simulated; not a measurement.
{"formula": "Sr2Pd4InGa3", "space_group": "P-4m2", "property": "plasma frequency and Fermi velocity", "method": {"name": "r²SCAN", "program": "The DFT code and BoltzTraP2 26.3.1", "known_error": "In our tests on 28 metals, its plasma frequencies missed the measured ones by 13% in the median and were mostly too high, most of all in the magnets Fe and FeSn, at 1.7 and 2.6 times the measured."}, "notes": ["BoltzTraP2 interpolated the bands from 105 irreducible k-points. The sums over the Fermi surface are at 300 K, without spin–orbit coupling. The plasma frequency is Drude's, unscreened. All electrons are taken to have one mean free path λ, which isn't calculated. Correlations that make electrons heavier are left out."], "values": {"plasma_frequency_eV": 4.82, "rms_fermi_velocity_1e5_m_per_s": 6.14, "resistivity_times_mean_free_path_1e-16_ohm_m2": 13.7, "lowest_plasma_frequency_eV": 3.78, "highest_plasma_frequency_eV": 5.27, "resistivity_times_mean_free_path_along_best_axis_1e-16_ohm_m2": 11.1, "resistivity_times_mean_free_path_along_worst_axis_1e-16_ohm_m2": 25.7}, "structure": {"cell": {"a": 4.486, "c": 10.309}, "sites": [["Sr", "2g", 0, 0.5, 0.2385], ["Pd", "1a", 0, 0, 0], ["Pd", "1b", 0.5, 0.5, 0], ["Pd", "2g", 0, 0.5, 0.6415], ["In", "1c", 0.5, 0.5, 0.5], ["Ga", "1d", 0, 0, 0.5], ["Ga", "2g", 0, 0.5, 0.8857]], "relaxed_in": "r²SCAN", "starting_structure": "a calculated one from the Alexandria database"}, "ground_state": {"method": "r²SCAN", "program": "dft", "energy_above_hull_meV_per_atom": 38, "magnetic_order": "none"}, "notes_on_the_results": {"notes": ["The plasma frequency is 5.27 eV in the ab plane and 3.78 along c, with a root mean square of 4.82. On their own k-mesh, these sums have 0.49 states per eV and atom at the Fermi level.", "The resistivity times λ is 11.1 × 10⁻¹⁶ Ω m² in the ab plane and 25.7 along c, with a harmonic mean of 13.7."]}, "run_times": {"this_property": ["r²SCAN single point with band energies (10 atoms, 216 k-points, bands at 50 k-points): 25 s on 4 vCPUs (AMD EPYC).", "r²SCAN single point with band energies, 2 runs (10 atoms, 216 k-points): 12 s (bands at 105 k-points) and 33 s (bands at 320 k-points) on 16 vCPUs (AMD EPYC).", "BoltzTraP2, band interpolation and Boltzmann transport, 2 runs (10 atoms, 10 bands): 7 s (50 irreducible k-points) and 7 s (105 irreducible k-points) on 4 vCPUs (AMD EPYC).", "Together these used 15 vCPU-minutes."]}}